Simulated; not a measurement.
{"formula": "Sr2Pd3AuGa4", "space_group": "P-4m2", "property": "electric field gradients and quadrupole couplings", "method": {"name": "r²SCAN", "program": "our DFT code", "known_error": "These runs use's own PAW data, which differ from the ground state's."}, "notes": ["The gradients are for atoms at rest. Vzz is the tensor's principal value of largest size. A coupling is the size of eQVzz/h, for the isotope's tabulated quadrupole moment Q (Stone, IAEA, INDC(NDS)-0833, 2021). A site's number counts its element's sites in the structure's order.", "Spin–orbit coupling is left out, which can move the gradients at and beside Au. In our tests it moved some heavy elements' by next to nothing, and Bi's in Bi₂Se₃ by over half."], "structure": {"cell": {"a": 4.49, "c": 10.077}, "sites": [["Sr", "2g", 0, 0.5, 0.2484], ["Pd", "1a", 0, 0, 0], ["Pd", "2g", 0, 0.5, 0.6234], ["Au", "1b", 0.5, 0.5, 0], ["Ga", "1c", 0.5, 0.5, 0.5], ["Ga", "1d", 0, 0, 0.5], ["Ga", "2g", 0, 0.5, 0.8741]], "relaxed_in": "r²SCAN", "starting_structure": "a calculated one from the Alexandria database"}, "values": {"sites": {"Sr": {"Vzz_1e21_V_per_m2": 0.92, "asymmetry": 0.59, "isotope": "87Sr", "quadrupole_coupling_size_MHz": 6.77, "highest_NQR_line_MHz": 1.1}, "Pd1": {"Vzz_1e21_V_per_m2": 7.69, "asymmetry": 0.0, "isotope": "105Pd", "quadrupole_coupling_size_MHz": 123, "highest_NQR_line_MHz": 36.8}, "Pd2": {"Vzz_1e21_V_per_m2": -1.85, "asymmetry": 0.25, "isotope": "105Pd", "quadrupole_coupling_size_MHz": 29.5, "highest_NQR_line_MHz": 8.75}, "Au": {"Vzz_1e21_V_per_m2": 18.1, "asymmetry": 0.0, "Vzz_axis": "along c", "isotope": "197Au", "quadrupole_coupling_size_MHz": 239, "highest_NQR_line_MHz": 119}, "Ga1": {"Vzz_1e21_V_per_m2": null}, "Ga2": {"Vzz_1e21_V_per_m2": null}, "Ga3": {"Vzz_1e21_V_per_m2": -2.11, "asymmetry": 0.28, "isotope": "69Ga", "quadrupole_coupling_size_MHz": 8.71, "highest_NQR_line_MHz": 4.41}}}, "ground_state": {"method": "r²SCAN", "program": "our DFT code", "energy_above_hull_meV_per_atom": 32, "magnetic_order": "none"}, "notes_on_the_results": {"notes": ["In 10²¹ V/m², Vzz comes out as −0.19 (asymmetry 0.00) at Ga1 and +0.04 (asymmetry 0.00) at Ga2. That isn't given as a value, since it changes much with the k-points.", "By Löwdin's projections in our DFT code, Au's d orbitals hold 9.58 electrons, and dxy + dx²−y² − (dxz + dyz)/2 − dz² is −0.02, with z along the axis of Vzz. These counts move charge from anions to cations, so they compare only between sites with like neighbours, and to about 0.03 electron. A positive imbalance makes Vzz more positive, but uneven p orbitals, which aren't counted, often outweigh it.", "The gradient at Pd1 and Pd2 is what is left of large parts that cancel. In our repeats of gradients over 0.3 × 10²¹ V/m² that passed our other checks, our DFT code's and VASP's sizes differed by over a quarter at 3 of 36 sites of Pd.", "The gradient at Au is less sure than the known error says. Those of linear gold(I) were 11 to 38% too small, and those of square-planar gold(III) up to 1.9 mm/s off, most of all where the measured one is near zero.", "At Sr, Pd1, Pd2 and Ga3, a coarser mesh of k-points may change the gradient by up to a quarter, or by 0.04 × 10²¹ V/m² where it is small."]}, "run_times": {"this_property": ["Our DFT code, r²SCAN single point with electric field gradients (10 atoms, 1,960 k-points): 93 s on 4 vCPUs (Intel Xeon).", "Our DFT code, r²SCAN single point with electric field gradients on a coarser k-mesh as a check (10 atoms, 968 k-points): 44 s on 4 vCPUs (Intel Xeon).", "Our DFT code, r²SCAN single point (10 atoms, 432 k-points): 55 s on 4 vCPUs (AMD EPYC).", "Together these used 13 vCPU-minutes."]}}